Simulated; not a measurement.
{"property": "formation energy and charge levels of a defect in a 2D semiconductor or insulator", "host": "monolayer HfSe₂ (1T)", "formula": "HfSe2", "defect": "an adatom of Ru", "symbol": "Ru_ad", "series": ["Adatoms on monolayer HfSe₂, with what is put in changing", "Monolayers with Ru as an adatom, with the host changing"], "method": "Plane-wave PAW DFT in our DFT code, on a free-standing monolayer that repeats only in its plane, with no symmetry and no vibrations. r²SCAN+rVV10 made 117 rough relaxations in a cell of 36 sites at one k-point, from different sites, remade bonds, random moves and net spins, and from the lowest neutral shapes among 120 relaxations in a learned potential. The search had no starts from the learned potential PET-MAD. In 3,051 other cases its starts gave a neutral form over 0.1 eV (4% of a typical gap) below the other first starts' in 1.0%, and such a form of another defect in 2.4%. That test covered only neutral states. r²SCAN+rVV10 relaxed the lowest few at each charge in the main cell of 108 sites at Γ, and HSE06, which has no dispersion here, relaxed the lowest few of those, and each charge's shape at the next. r²SCAN+rVV10 also tried HSE06's lowest. rev-vdW-DF2 relaxed only r²SCAN+rVV10's lowest, or failing that HSE06's. Each of these three functionals has its own lattice, which is held. Forces were brought under 0.025 eV/Å. The charges from −2 to +2 were tried. The screened hybrid is a single point on HSE06's structure. It is r²SCAN with a share of exact exchange that follows the sheet's calculated screening, from 8% at short range to 100% at long range. Spin–orbit coupling is only in the values that name it, which are single points with any moment along the normal. Each listed charge's lowest state in the main cell was tested by our DFT code's search for lower electronic states. A charged cell is corrected to a lone defect by our own form of the dielectric-slab correction (after Komsa and others, Phys. Rev. X 4, 031044), with r²SCAN+rVV10's static polarisabilities and the far atoms' potentials.", "lab_check_and_known_error": "This kind missed its lab check for levels, sites and ionisation energies, and passed it for the type of doping. The levels were measured by tunnelling in Mo and W dichalcogenides on substrates, while these sheets are free, and are themselves uncertain by 0.1 to 0.35 eV. With spin–orbit shifts added, HSE06's one-electron levels missed 21 measured depths by 0.30 eV on average (14% of the gap, against a mark of 10%), mostly by being shallower, and ordered 87% of clearly different pairs rightly. Its charge transition levels missed 12 by 0.29 eV (15%), the screened hybrid's by 0.27 (14%), and both ordered only 55% rightly. HSE06 had the measured type of doping in 24 of 26 cases, and the site, shape or spin in 10 of 14, some of them measured on thicker crystals, and two hosts' ionisation energies missed by 3% on average. Before doubtful measurements were set aside those were 25 of 29, 10 of 15 and, for three hosts, 6%. No formation energy was checked against a measurement. In r²SCAN+rVV10, and mostly in Mo and W dichalcogenides, a cell about twice as large moved formation energies and levels by 0.02 eV on average (under 1% of the mean energy or gap), though a shallow carrier's can move by 0.2. In that functional VASP repeated 49 formation energies to 0.02 eV on average (0.7% of their mean size), and 99 levels to under 0.01 eV (0.3% of the gap). In 59 cases from across this kind, a search with three times the starts found an HSE06 state that was over 0.1 eV lower (4% of a typical gap) at 10 of 195 charges, by up to 0.85 eV, though at none in a Mo or W dichalcogenide.", "definitions": "A defect counts as named while its guests stay near their sites and no other atom leaves its own by most of a bond. Other defects of the same atoms, such as swaps, weren't searched in full. Charge transition levels are thermodynamic, between the lowest shapes and spins found at each charge, and include the weakly screened energy of charging a sheet in vacuum. Of the band gaps, only the screened hybrid's and G₀W₀'s have that energy too, so a level just beyond another method's edge (a negative depth) can be inside a free sheet's gap. The screened hybrid's depths can be a few tenths of an eV too large, as its gap is mostly wider than G₀W₀'s and lacks spin–orbit coupling. A substrate or a dielectric would narrow the gap, and make donors and acceptors shallower. A carrier spreads over the cell if its mean weight on the outer half of the atoms is over 60% of that on all. A charge that is only such a carrier isn't counted, and a method that doesn't hold a charge has no value for its levels. A defect that is positive at mid-gap acts as a donor, and one that is negative as an acceptor, while a neutral one may still be a deep trap. There two charges are given where a level lies within 0.1 eV, and a neutral defect's spread carrier counts as given up. The screening length is 2π times the in-plane polarisability. One-electron levels are Kohn–Sham eigenvalues above that method's valence band, aligned by the far atoms with no charge correction. They're among the ten bands on either side of the last filled one, less those that spread over the cell. Without spin or spin–orbit coupling each holds two electrons. HSE06's solid reservoirs have r²SCAN+rVV10's cells, which are scaled to its own minimum unless they hold layers, chains or molecules. In a limit that is rich in one of the host's elements, the monolayer sets the other's, and no further compound is considered. A method in which the monolayer is unstable against its elements has no such limits. Heights count from the bent sheet, and nearest atoms are in Å from the defect's middle, with z along the normal. Moments are Hirshfeld's. A small v is a vacancy.", "notes": ["HSE06 suits metals poorly, so its formation energies that rest on metallic Ru are less sure, though the levels don't rest on that. In HSE06, r²SCAN+rVV10 and rev-vdW-DF2 that metal has a cohesion of about 5.3, 6.7 and 7.2 eV an atom.", "Ru_ad(+1) is counted, in r²SCAN+rVV10 and the runs that start from it, with a net spin of 1 μB and another shape. There: One Ru lies 0.51 Å beyond the sheet's outer plane of atoms, in line with a site of Se on the sheet's far side along the normal, with 3 Se at 2.41 Å and 3 Hf at 2.89 Å."], "host_values": {"lattice_constants_Å": {"HSE06": [3.771], "r²SCAN+rVV10": [3.755], "rev-vdW-DF2": [3.75]}, "bonds_in_HSE06_Å": {"Hf–Se": [2.68]}, "band_gap_eV": {"HSE06": 1.36, "screened hybrid": 2.06, "r²SCAN+rVV10": 0.95, "rev-vdW-DF2": 0.57, "r²SCAN+rVV10 with spin–orbit coupling": 0.78, "G₀W₀ from r²SCAN, on HSE06's structure": 2.03}, "valence_band_from_the_vacuum_eV": {"HSE06": -6.14, "screened hybrid": -6.49, "r²SCAN+rVV10": -5.9, "rev-vdW-DF2": -5.69, "r²SCAN+rVV10 with spin–orbit coupling": -5.71}, "static_screening_length_in_r²SCAN+rVV10_Å": 133.8, "formation_energy_eV_per_formula_unit": {"HSE06": -4.65, "r²SCAN+rVV10": -4.4, "rev-vdW-DF2": -3.82}}, "formation_energy_when_neutral_eV": {"from hcp Ru": {"HSE06": 1.67, "r²SCAN+rVV10": 2.27, "rev-vdW-DF2": 2.29}}, "energy_released_as_the_free_neutral_atom_joins_the_sheet_eV": {"HSE06": 3.6, "r²SCAN+rVV10": 4.4, "rev-vdW-DF2": 4.87}, "charge_with_the_Fermi_level_at_mid_gap": {"HSE06": "0", "screened hybrid": "0", "r²SCAN+rVV10": "0", "rev-vdW-DF2": "0"}, "charges_stable_within_the_gap": {"HSE06": [1, 0], "screened hybrid": [2, 1, 0, -1]}, "charge_transition_levels": [{"transition": "(+2/+1)", "caution": "Some of these results are doubtful; see the notes after them.", "from_the_vacuum_eV": {"HSE06": -6.27, "screened hybrid": -6.32, "r²SCAN+rVV10": -6.23, "rev-vdW-DF2": -6.18}, "above_the_valence_band_eV": {"HSE06": -0.14, "screened hybrid": 0.17, "r²SCAN+rVV10": -0.33, "rev-vdW-DF2": -0.49}, "below_the_conduction_band_eV": {"HSE06": 1.5, "screened hybrid": 1.89, "r²SCAN+rVV10": 1.28, "rev-vdW-DF2": 1.06}, "notes_on_the_results": {"caution": ["At the charge +1, r²SCAN+rVV10 has another shape or spin than HSE06, and rev-vdW-DF2 starts from that."]}}, {"transition": "(+1/0)", "caution": "Some of these results are doubtful; see the notes after them.", "from_the_vacuum_eV": {"HSE06": -5.95, "screened hybrid": -5.99, "r²SCAN+rVV10": -5.93, "rev-vdW-DF2": -5.7}, "above_the_valence_band_eV": {"HSE06": 0.19, "screened hybrid": 0.5, "r²SCAN+rVV10": -0.03, "rev-vdW-DF2": -0.01}, "below_the_conduction_band_eV": {"HSE06": 1.18, "screened hybrid": 1.55, "r²SCAN+rVV10": 0.99, "rev-vdW-DF2": 0.58}, "notes_on_the_results": {"caution": ["The defect overlaps its images, so this value depends on the cell's size. In r²SCAN+rVV10 it moves by -0.15 eV from Γ to the zone's boundary. At the charge +1, r²SCAN+rVV10 has another shape or spin than HSE06, and rev-vdW-DF2 starts from that."]}}, {"transition": "(0/-1)", "from_the_vacuum_eV": {"HSE06": -4.68, "screened hybrid": -4.72, "r²SCAN+rVV10": -4.79, "rev-vdW-DF2": -5.03, "r²SCAN+rVV10 with spin–orbit coupling": -4.78}, "above_the_valence_band_eV": {"HSE06": 1.46, "screened hybrid": 1.77, "r²SCAN+rVV10": 1.11, "rev-vdW-DF2": 0.66, "r²SCAN+rVV10 with spin–orbit coupling": 0.93}, "below_the_conduction_band_eV": {"HSE06": -0.1, "screened hybrid": 0.28, "r²SCAN+rVV10": -0.16, "rev-vdW-DF2": -0.09, "r²SCAN+rVV10 with spin–orbit coupling": -0.15}}, {"transition": "(-1/-2)", "from_the_vacuum_eV": {"HSE06": -4.32, "screened hybrid": -4.41, "r²SCAN+rVV10": -4.48, "rev-vdW-DF2": -4.72, "r²SCAN+rVV10 with spin–orbit coupling": -4.47}, "above_the_valence_band_eV": {"HSE06": 1.82, "screened hybrid": 2.08, "r²SCAN+rVV10": 1.41, "rev-vdW-DF2": 0.97, "r²SCAN+rVV10 with spin–orbit coupling": 1.24}, "below_the_conduction_band_eV": {"HSE06": -0.46, "screened hybrid": -0.03, "r²SCAN+rVV10": -0.46, "rev-vdW-DF2": -0.41, "r²SCAN+rVV10 with spin–orbit coupling": -0.46}}], "agreement_of_the_methods": "HSE06, r²SCAN+rVV10 and rev-vdW-DF2 agree on the sign of the formation energy from the elements, and span 0.62 eV, or 27% of the largest. HSE06, screened hybrid, r²SCAN+rVV10 and rev-vdW-DF2 agree on its charge at mid-gap. From the vacuum, the 4 functionals' (+2/+1) levels span 0.14 eV, or 10% of HSE06's gap. From the vacuum, the 4 functionals' (+1/0) levels span 0.29 eV, or 21% of HSE06's gap. From the vacuum, the 4 functionals' (0/-1) levels span 0.35 eV, or 26% of HSE06's gap. From the vacuum, the 4 functionals' (-1/-2) levels span 0.40 eV, or 29% of HSE06's gap.", "states": [{"charge": 2, "method": "HSE06", "net_spin_μB": 2, "structure": "One Ru lies 1.42 Å from the sheet's middle plane, in line with a site of Se on the sheet's far side along the normal, with 4 Se at 2.40 (×3) and 2.50 Å and 3 Hf at 2.84 Å. The sheet bends by 0.2 Å across the cell.", "largest_moments_μB": ["Ru 0.99", "Se 0.16", "Se 0.16", "Se 0.16", "Hf 0.06", "Hf 0.06", "Hf 0.06"], "Bader_charges_e": ["Ru +0.07"], "one_electron_levels_in_the_gap_eV": {"HSE06": ["1.10: up, empty, 40% on Se, 35% on Hf, 24% on Ru", "0.93 (×2): down, empty, 44% on Se, 30% on Ru, 26% on Hf"], "r²SCAN+rVV10 with spin–orbit coupling": ["0.29: empty", "0.35: empty", "0.49: empty", "0.66: empty"]}, "charge_correction_eV": 1.81, "nearest_atoms": ["Ru 0.00 0.00 1.57", "Se 2.07 1.20 1.76", "Se 0.00 -2.39 1.76", "Se -2.07 1.19 1.76", "Se 0.00 0.00 -0.93", "Hf 2.13 -1.23 0.15", "Hf -2.13 -1.23 0.15", "Hf 0.00 2.46 0.15"], "next_states_found": [{"higher_by_eV": {"HSE06": 0.19}, "net_spin_μB": 2, "structure": "One Ru lies 0.08 Å beyond the sheet's outer plane of atoms, in line with a site of Se on the sheet's far side along the normal, with 4 Se at 2.41 (×3) and 2.92 Å and 3 Hf at 2.85 Å."}, {"higher_by_eV": {"HSE06": 0.33}, "net_spin_μB": 0, "structure": "One Ru lies 0.48 Å beyond the sheet's outer plane of atoms, in line with a site of Se on the sheet's far side along the normal, with 3 Se at 2.34 Å and 3 Hf at 2.95 Å."}]}, {"charge": 1, "method": "HSE06", "net_spin_μB": 3, "structure": "One Ru lies 0.13 Å beyond the sheet's outer plane of atoms, in line with a site of Se on the sheet's far side along the normal, with 4 Se at 2.44 (×3) and 2.94 Å and 3 Hf at 2.84 Å. The sheet bends by 0.2 Å across the cell.", "largest_moments_μB": ["Ru 2.13", "Se 0.19", "Se 0.13", "Se 0.13", "Se 0.13"], "Bader_charges_e": ["Ru +0.11"], "one_electron_levels_in_the_gap_eV": {"HSE06": ["1.26 (×2): down, empty, 45% on Hf, 36% on Se, 19% on Ru"]}, "charge_correction_eV": 0.47, "nearest_atoms": ["Ru 0.00 0.00 1.88", "Se 2.11 1.22 1.82", "Se -0.01 -2.44 1.82", "Se -2.11 1.22 1.82", "Hf 2.01 -1.16 0.25", "Hf 0.00 2.33 0.25", "Hf -2.02 -1.16 0.25", "Se 0.00 0.00 -1.06"], "next_states_found": [{"higher_by_eV": {"HSE06": 0.14}, "net_spin_μB": 1, "structure": "One Ru lies 1.37 Å from the sheet's middle plane, in line with a site of Se on the sheet's far side along the normal, with 4 Se at 2.36, 2.46 (×2) and 2.51 Å and 3 Hf at 2.73 (×2) and 2.84 Å. The sheet bends by 0.2 Å across the cell."}, {"higher_by_eV": {"HSE06": 0.2}, "net_spin_μB": 1, "structure": "One Ru lies 0.53 Å beyond the sheet's outer plane of atoms, in line with a site of Se on the sheet's far side along the normal, with 3 Se at 2.41 Å and 3 Hf at 2.90, 2.92 and 2.94 Å."}]}, {"charge": 0, "method": "HSE06", "net_spin_μB": 2, "structure": "One Ru lies 0.55 Å beyond the sheet's outer plane of atoms, in line with a site of Se on the sheet's far side along the normal, with 3 Se at 2.44 Å and 3 Hf at 2.89 Å. The sheet bends by 0.2 Å across the cell.", "largest_moments_μB": ["Ru 1.70", "Se 0.09", "Se 0.09", "Se 0.08"], "Bader_charges_e": ["Ru -0.02"], "one_electron_levels_in_the_gap_eV": {"HSE06": [], "r²SCAN+rVV10 with spin–orbit coupling": []}, "nearest_atoms": ["Ru 0.00 0.00 2.24", "Se 2.07 1.20 1.76", "Se 0.00 -2.40 1.76", "Se -2.08 1.20 1.76", "Hf 1.81 -1.05 0.25", "Hf 0.00 2.09 0.25", "Hf -1.81 -1.05 0.25", "Se 0.00 0.00 -1.44"], "next_states_found": [{"higher_by_eV": {"HSE06": 0.54}, "net_spin_μB": 2, "structure": "One Ru lies 1.53 Å from the sheet's middle plane, in line with a site of Se on the sheet's far side along the normal, with 4 Se at 2.43, 2.46 (×2) and 2.81 Å and 3 Hf at 2.74 Å. The sheet bends by 0.2 Å across the cell."}]}, {"charge": -1, "method": "HSE06", "net_spin_μB": 1, "structure": "One Ru lies 0.45 Å beyond the sheet's outer plane of atoms, in line with a site of Se on the sheet's far side along the normal, with 3 Se at 2.43 Å and 3 Hf at 2.79 (×2) and 2.81 Å. The sheet bends by 0.2 Å across the cell.", "largest_moments_μB": ["Ru 0.98", "Se 0.06"], "Bader_charges_e": ["Ru -0.26"], "one_electron_levels_in_the_gap_eV": {"HSE06": ["0.34: up, filled, 49% on Se, 37% on Ru, 15% on Hf", "0.72: down, filled, 47% on Ru, 34% on Se, 20% on Hf"], "r²SCAN+rVV10 with spin–orbit coupling": ["0.01: filled", "0.20: filled", "0.63: filled"]}, "charge_correction_eV": 0.41, "nearest_atoms": ["Ru 0.00 0.00 2.15", "Se 0.00 -2.40 1.78", "Se 2.08 1.20 1.79", "Se -2.09 1.20 1.80", "Hf 1.79 -1.03 0.28", "Hf -1.78 -1.03 0.26", "Hf 0.00 2.05 0.22", "Se 0.00 -0.01 -1.49"]}, {"charge": -2, "method": "HSE06", "net_spin_μB": 0, "structure": "One Ru lies 0.30 Å beyond the sheet's outer plane of atoms, in line with a site of Se on the sheet's far side along the normal, with 3 Se at 2.43 Å and 3 Hf at 2.68 Å. The sheet bends by 0.2 Å across the cell.", "Bader_charges_e": ["Ru -0.48"], "one_electron_levels_in_the_gap_eV": {"HSE06": ["0.69 (×2): filled, 42% on Ru, 36% on Se, 22% on Hf"], "r²SCAN+rVV10 with spin–orbit coupling": ["0.49 (×4): filled"]}, "charge_correction_eV": 1.75, "nearest_atoms": ["Ru 0.00 0.00 2.02", "Se 2.10 1.21 1.83", "Se 0.00 -2.42 1.83", "Se -2.10 1.21 1.83", "Hf 1.75 -1.01 0.26", "Hf -1.75 -1.01 0.26", "Hf 0.00 2.02 0.26", "Se 0.00 0.00 -1.54"]}], "lowest_neutral_shapes_of_the_search": [{"method": "r²SCAN+rVV10, roughly, in the small cell", "above_the_lowest_eV": 0.0, "net_spin_μB": 2, "structure": "One Ru lies 0.52 Å beyond the sheet's outer plane of atoms, in line with a site of Se on the sheet's far side along the normal, with 3 Se at 2.43 Å and 3 Hf at 2.87 Å."}, {"method": "r²SCAN+rVV10, roughly, in the small cell", "above_the_lowest_eV": 0.56, "net_spin_μB": 2, "structure": "One Ru lies 1.49 Å from the sheet's middle plane, in line with a site of Se on the sheet's far side along the normal, with 4 Se at 2.41, 2.44 (×2) and 2.84 Å and 3 Hf at 2.72 (×2) and 2.74 Å."}, {"method": "r²SCAN+rVV10, roughly, in the small cell", "above_the_lowest_eV": 0.65, "net_spin_μB": 2, "structure": "One Ru lies 0.84 Å beyond the sheet's outer plane of atoms, in line with a site of Hf along the normal, with 1 Hf at 2.45 Å and 3 Se at 2.47 Å."}], "run_times": ["r²SCAN+rVV10 single point in our DFT code (36 atoms): 17 s on 4 vCPUs (AMD EPYC).", "r²SCAN+rVV10 rough relaxations of the search, up to eight in turn, in our DFT code, 22 runs (37 atoms): 86 to 6,024 s each on 4 vCPUs (AMD EPYC 9755).", "relaxations with a learned potential, and not DFT (37 atoms): 11 s on one shared H100.", "r²SCAN+rVV10 single point in our DFT code, 7 runs (108 to 109 atoms): 53 to 358 s each on 16 vCPUs (AMD EPYC, AMD EPYC 9755).", "r²SCAN+rVV10 relaxation in our DFT code, 12 runs (109 atoms): 252 to 866 s each on 16 vCPUs (AMD EPYC 9755).", "HSE06 single point in our DFT code (108 atoms): 14 s on one H200.", "HSE06 relaxation in our DFT code, 11 runs (109 atoms): 16 to 41 s each on one H100.", "HSE06 search for a lower electronic state in our DFT code, 5 runs (109 atoms): 47 to 143 s each on one H100.", "r²SCAN+rVV10 search for a lower electronic state in our DFT code, 7 runs (109 atoms): 524 to 2,238 s each on 16 vCPUs (AMD EPYC 9755).", "screened hybrid single point in our DFT code (108 atoms): 35 s on one H200.", "screened hybrid single point with a search for a lower electronic state in our DFT code, 5 runs (109 atoms): 71 to 270 s each on one H100.", "rev-vdW-DF2 single point in our DFT code (108 atoms): 38 s on 16 vCPUs (AMD EPYC).", "rev-vdW-DF2 relaxation with a search for a lower electronic state in our DFT code, 5 runs (109 atoms): 188 to 788 s each on 16 vCPUs (AMD EPYC 9755).", "r²SCAN+rVV10 spin–orbit single point in our DFT code (108 atoms): 21 s on one H100.", "r²SCAN+rVV10 spin–orbit single point with a search for a lower electronic state in our DFT code, 5 runs (109 atoms): 28 to 78 s each on one H100."]}